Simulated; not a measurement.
{"formula": "SrZnBi2", "space_group": "I4/mmm", "property": "surface energy and work function", "of": {"face": "(1 0 3)", "termination": "half a plane of Bi, with Sr at 0.56 Å beneath it as cut"}, "method": {"name": "r²SCAN+rVV10 on a slab", "program": "dft", "known_error": "In our r²SCAN tests, work functions were 0.2 eV too low on average and up to 0.7 (37 faces of 16 crystals), and five elements' mean surface energies within 21% of measurement; compounds' are untested."}, "notes": ["The surface stress is rough: in our test on one face of a metal, it went from 0.8 to 1.9 N/m with the mesh and the thickness.", "The cut leaves half of one plane on each side, and a face that ends in a whole plane can have very different values.", "The slab is bare and stoichiometric. A learned potential (PET-OMat) chose its cut and starting positions, from which r²SCAN+rVV10 relaxed it, with its middle held. A reconstruction may have been missed, and no other thickness was tried.", "The values leave out spin–orbit coupling."], "structure": {"cell": {"a": 4.539, "c": 22.73}, "sites": [["Sr", "4e", 0, 0, 0.1188], ["Zn", "4d", 0, 0.5, 0.25], ["Bi", "4c", 0, 0.5, 0], ["Bi", "4e", 0, 0, 0.3258]], "relaxed_in": "r²SCAN+rVV10", "starting_structure": "a calculated one from the Materials Project", "slab": {"atoms": 48, "thickness_A": 11.7, "surface_cell": {"a": 4.54, "b": 26.5, "gamma": 90.0}}}, "values": {"surface_energy_J_per_m2": 0.59, "work_function_eV": 3.31, "tensile_surface_stress_averaged_over_directions_N_per_m": 0.4, "outer_atoms_move_out_from_slab_middle_A": {"Bi": 0.08}}, "ground_state": {"method": "r²SCAN+rVV10", "program": "dft", "energy_above_hull_meV_per_atom": 18, "magnetic_order": "none"}, "notes_on_the_results": {"notes": ["The cut breaks 10.0 Sr–Bi (3.45 to 3.53 Å), 10.0 Sr–Zn (3.75 Å), 3.3 Bi–Bi (3.21 Å), 3.3 Zn–Bi (2.85 Å) and 3.3 Zn–Zn (3.21 Å) bonds per nm², for the two new faces together.", "Another cut of this face gives 0.59 J/m², as the mean of its two sides.", "Another cut of this face gives 0.66 J/m², as the mean of its two sides.", "The remaining notes are on the crystal's structure and ground state.", "Spin–orbit coupling takes the ground state's density of states at the Fermi level from 0.16 to 0.19 per eV per atom."]}, "run_times": {"this_property": ["The learned potential PET-OMat, first guess at the structure, which DFT may not use (8 atoms): 8 s on 4 vCPUs (Intel Xeon).", "The learned potential PET-OMat, screening and relaxations of candidate slabs, 4 runs (at most 112 atoms): from 32 s (1 face) to 5.8 min (13 faces) on 16 vCPUs, summing to 8.9 min.", "r²SCAN+rVV10 relaxation in a fixed cell, 8 runs (cell with vacuum): from 16 s (16 atoms, 64 k-points, 5 steps) to 2.8 min (48 atoms, 16 k-points, 7 steps) on 16 vCPUs (AMD EPYC), summing to 13 min.", "r²SCAN+rVV10 single point, 15 runs: from 18 s (16 atoms, 144 k-points, cell with vacuum) to 2.0 min (48 atoms, 36 k-points, cell with vacuum) on 16 vCPUs (AMD EPYC), summing to 16 min.", "Together these used 10 vCPU-hours.", "These runs were for 8 cuts of its faces together."]}}